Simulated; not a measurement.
{"formula": "Cs2Ag2NpSe4", "space_group": "C2/m", "property": "relaxed structure and formation energy", "method": {"name": "r²SCAN+rVV10", "program": "dft", "known_error": "On compounds of Pa to Cm in our tests, with or without rVV10, it missed over 50 measured formation enthalpies by 0.07 to 0.08 eV per atom and 147 volumes by 2.2% on average."}, "notes": ["A learned potential took the relaxation's first steps, and DFT finished it. No distortion of lower symmetry was looked for, except any that an order of spins or orbitals brings, so the crystal may be unstable against one.", "The values with spin–orbit coupling rest on a further run, with no atom moved and the spins started along c. All the others leave it out. With Pa to Cm we haven't tested the coupling's effect on the formation energy against measurement, and it can differ much between functionals and between programs.", "The hull is built from a list of measured and predicted phases of these elements, in the same method. Most of those were relaxed by a learned potential and then loosely by DFT, which in a few left the potential's cell as it was.", "In our tests the cohesive energies of 22 transition metals missed by 0.4 eV per atom on average, and a compound carries its elements' errors in proportion.", "In our tests the cohesive energies of Th to Cm missed by up to 1 eV per atom.", "A label such as Se1 counts that element's sites, in the structure's order.", "The formation energy is relative to bcc Cs, fcc Ag, α-Np and trigonal Se.", "Our list of phases has no other structure of this formula, so none was compared.", "A partly filled 5f shell has several states in r²SCAN, and a calculation can end in one that is up to 0.1 eV per atom above the lowest, with another gap and another ranking of the magnetic orders.", "The moments on neptunium are the spins alone, without the orbital moment, which opposes the spin and is usually as large or larger. The real moments on neptunium, and their order, may be quite different, or they may vanish.", "Neptunium has no stable isotope, so this crystal is radioactive.", "r²SCAN+rVV10 can choose the wrong magnetic order, or give one to a crystal that really has none."], "values": {"formation_energy_eV_per_atom": -1.202, "energy_above_hull_meV_per_atom": 0, "cohesive_energy_eV_per_atom": 3.83, "band_gap_eV": 0.76, "gap_is_direct": false, "least_direct_gap_eV": 0.85, "density_g_per_cm3": 6.48, "volume_Å3_per_atom": 29.47, "magnetic_order": "antiferromagnetic", "kind_of_order_is_decided_in_this_method": true, "net_moment_μB_per_formula_unit": 0.0, "formation_energy_with_spin_orbit_eV_per_atom": -1.195, "band_gap_with_spin_orbit_eV": 0.69, "dimensions_of_bonding": 3, "is_polar": false, "nearest_neighbours_Å": {"Ag–Se": 2.64, "Np–Se": 2.83, "Cs–Se": 3.59}, "neighbours": {"Cs": "7 Se at 3.59 to 3.75 Å", "Ag": "4 Se (1 at 2.64, 2 at 2.69 and 1 at 2.76 Å) and 2 Ag at 2.95 Å [AgSe₄ tetrahedron, angles 104 to 114°]", "Np": "6 Se (2 at 2.83 and 4 at 2.90 Å) [NpSe₆ octahedron, angles 85 to 95°]", "Se1": "3 Ag (2 at 2.69 and 1 at 2.76 Å), 1 Np at 2.83 Å and 3 Cs (2 at 3.59 and 1 at 3.63 Å)", "Se2": "1 Ag at 2.64 Å, 2 Np at 2.90 Å and 4 Cs (2 at 3.67 and 2 at 3.75 Å)"}, "shortest_distances_of_other_pairs_Å": {"Ag–Np": 3.59, "Cs–Ag": 3.94}, "lowest_mixture_of_other_formulas": [{"formula": "CsAgNpSe3", "space_group": "Cmcm", "share_of_atoms": 0.667, "formation_energy_eV_per_atom": -1.351, "structure_is_by_analogy": true}, {"formula": "Cs2Ag4Se3", "space_group": "C2/m", "share_of_atoms": 0.2, "formation_energy_eV_per_atom": -0.629, "structure_is_by_analogy": true}, {"formula": "Cs3AgSe2", "space_group": "R-3c", "share_of_atoms": 0.133, "formation_energy_eV_per_atom": -1.07, "structure_is_from": "OQMD"}], "energy_above_that_mixture_meV_per_atom": -33}, "structure": {"cell": {"a": 15.562, "b": 4.276, "c": 8.418, "beta": 108.74}, "sites": [["Cs", "4i", 0.1357, 0, 0.5681], ["Ag", "4i", 0.318, 0, 0.0189], ["Np", "2a", 0, 0, 0], ["Se", "4i", 0.1885, 0, 0.1784], ["Se", "4i", 0.487, 0, 0.223]], "relaxed_in": "r²SCAN+rVV10", "before_relaxation": {"source": "a calculated one from the Alexandria database", "space_group": "C2/m", "cell": {"a": 15.724, "b": 4.34, "c": 8.53, "beta": 108.36}, "sites": [["Cs", "4i", 0.1362, 0, 0.5716], ["Ag", "4i", 0.3199, 0, 0.0178], ["Np", "2a", 0, 0, 0], ["Se", "4i", 0.1877, 0, 0.1766], ["Se", "4i", 0.4887, 0, 0.2185]]}}, "notes_on_the_results": {"notes": ["Through its 4 Se, Ag shares edges with 2 Ag and 2 Np, and corners with 2 Ag (Ag–Se–Ag 105°) and 1 Np. Through its 6 Se, Np shares edges with 4 Ag and 2 Np, and corners with 2 Ag. That count leaves out Cs.", "Its gap is called direct or indirect in the zone of the magnetic cell, which is twice as large as the crystal's primitive cell and folds its bands. r²SCAN puts the filled 5f levels of neptunium too high and the empty ones too low, so the real gap may be much wider than r²SCAN's."]}, "run_times": {"relaxation_and_ground_state": ["The learned potential PET-OMat, first guess at the structure, which DFT may not use (9 atoms): 8 s on 4 vCPUs (AMD EPYC).", "r²SCAN+rVV10 single point (9 atoms, 36 k-points, spin-polarised): 2.1 min on 4 vCPUs (Intel Xeon).", "r²SCAN+rVV10 single point, 9 runs (spin-polarised): from 26 s (9 atoms, 80 k-points, light settings) to 4.2 min (18 atoms, 40 k-points, light settings) on 16 vCPUs (Intel Xeon), summing to 16 min.", "r²SCAN+rVV10 single point (18 atoms, 80 k-points, spin-polarised): 7.2 min on 32 vCPUs (Intel Xeon).", "r²SCAN+rVV10 relaxation (9 atoms, 80 k-points, spin-polarised, 6 steps): 2.9 min on 16 vCPUs (Intel Xeon).", "r²SCAN+rVV10 relaxation (18 atoms, 36 k-points, spin-polarised, 5 steps): 12 min on 32 vCPUs (Intel Xeon).", "r²SCAN+rVV10 relaxation, with its SCF unconverged (18 atoms, 36 k-points, spin-polarised): 7.0 min on 16 vCPUs (Intel Xeon).", "r²SCAN+rVV10 single point with band energies, 2 runs (18 atoms, 80 k-points, spin-polarised): 11 min (bands at 154 k-points) and 11 min (bands at 52 k-points) on 32 vCPUs (Intel Xeon).", "r²SCAN+rVV10 single point with band energies (18 atoms, 3×3×3 k-mesh, bands at 11 k-points, spin-polarised): 4.5 min on 16 vCPUs (AMD EPYC).", "r²SCAN+rVV10+SOC single point with band energies (18 atoms, 3×3×3 k-mesh, bands at 11 k-points): 5.0 min on 16 vCPUs (AMD EPYC).", "Together these used 31 vCPU-hours."]}}